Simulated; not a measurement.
{"formula": "Li2Tl3Br5", "space_group": "Immm", "property": "Bader charges", "method": {"name": "r²SCAN+rVV10, with Bader's analysis of the density", "program": "our DFT code", "known_error": "In our tests on over 100 crystals, our DFT code's and VASP's mean charges of an element differed by 0.01 e in the median, and by about 0.3 e at most, in perchlorates, where our DFT code's match a calculation with all the electrons."}, "notes": ["Sites are numbered by element in the order of the structure's list, and are given only where an element's atoms differ by 0.05 e or more.", "A Bader charge is not an oxidation state: in a salt it's usually smaller, and in an alloy it also counts how the atoms share the space.", "Our own script averages the atoms' charges, and gives any maximum of the density on a bond between two like atoms of a non-metal or metalloid to those atoms.", "The values leave out spin–orbit coupling.", "The remaining notes are on the crystal's structure and ground state.", "Without spin–orbit coupling, the gap in r²SCAN+rVV10 of a halide of Tl or Pb is typically about 10% too narrow.", "With spin–orbit coupling a gap in r²SCAN+rVV10 is usually too narrow, so it needn't be nearer the real one than the gap without."], "values": {"mean_charges_e": {"Li": 0.9, "Tl": 0.69, "Br": -0.77}, "charges_of_unlike_sites_e": {"Br1": -0.68, "Br2": -0.74, "Br3": -0.85}, "mean_basin_volumes_Å3": {"Li": 3.9, "Tl": 29.6, "Br": 36.3}}, "structure": {"cell": {"a": 4.065, "b": 5.531, "c": 24.725}, "sites": [["Li", "4i", 0, 0, 0.2162], ["Tl", "2b", 0, 0.5, 0.5], ["Tl", "4i", 0, 0, 0.3879], ["Br", "2d", 0.5, 0, 0.5], ["Br", "4i", 0, 0, 0.113], ["Br", "4j", 0.5, 0, 0.279]], "relaxed_in": "r²SCAN+rVV10", "starting_structure": "a calculated one, made by putting other elements into a structure from the Materials Project or the Crystallography Open Database and relaxing it with the learned potential PET-OMat"}, "ground_state": {"method": "r²SCAN+rVV10", "program": "our DFT code", "energy_above_hull_meV_per_atom": 16, "magnetic_order": "none"}, "notes_on_the_results": {"notes": ["The remaining notes are on the crystal's structure and ground state.", "The crystal's relaxation began in space group Imm2 with 10 atoms in the primitive cell, and ended within 0.03 Å of the higher symmetry of space group Immm."]}, "run_times": {"this_property": ["Our DFT code, r²SCAN+rVV10 single point with Bader charges (10 atoms, 160 k-points): 40 s on 4 vCPUs (Intel Xeon)."]}}